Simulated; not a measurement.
{"formula": "Cu2BeGeS4", "space_group": "I-42m", "property": "surface energy and band edges", "of": {"face": "(1 1 1)", "terminations": ["S, with S at 0.14 Å and 2 Cu at 0.51 Å beneath it as cut", "BeGe, with 2 S at 0.41 Å beneath it as cut"]}, "method": {"name": "r²SCAN on a slab", "program": "dft"}, "notes": ["The cut breaks 5.0 Cu–S (2.27 Å), 2.5 Be–S (2.14 Å) and 2.5 Ge–S (2.26 Å) bonds per nm², for the two new faces together.", "The slab's two sides differ, so its energy and stress are their means, and any pair of numbers is in the order of the terminations.", "The slab is bare and stoichiometric. A learned potential (PET-OMat) chose its cut.", "The remaining notes are on the crystal's structure and ground state.", "r²SCAN puts Cu's and Ag's filled d levels too high, so such a compound's gap is typically 0.6 to 1.1 eV too narrow, and can close."], "caution": "Some of these results are doubtful; see the notes after them.", "structure": {"cell": {"a": 5.072, "c": 10.663}, "sites": [["Cu", "4d", 0, 0.5, 0.25], ["Be", "2a", 0, 0, 0], ["Ge", "2b", 0, 0, 0.5], ["S", "8i", 0.2398, 0.2398, 0.1198]], "relaxed_in": "r²SCAN", "starting_structure": "a calculated one, made by putting other elements into a structure from the Materials Project or the Crystallography Open Database and relaxing it with the learned potential PET-OMat", "slab": {"atoms": 80, "thickness_A": 17.0, "surface_cell": {"a": 7.17, "b": 11.81, "gamma": 107.7}}}, "values": {"mean_surface_energy_J_per_m2": null, "ionisation_energy_eV": null, "electron_affinity_eV": null}, "ground_state": {"method": "r²SCAN", "program": "dft", "energy_above_hull_meV_per_atom": 26, "magnetic_order": "none"}, "notes_on_the_results": {"notes": ["As cut, the slab has an electric field inside, from a polar cut or from charge that passes between its sides, and it wasn't relaxed. Another termination of this face needn't have one. Such a field tilts a slab's levels, and makes its energy depend on its thickness. So its figures are unreliable, and none is given as a value."], "on_the_method": {"known_error": "None applies, since it gives no value."}}, "run_times": {"this_property": ["The learned potential PET-OMat, first guess at the structure, which DFT may not use (8 atoms): 12 s on 4 vCPUs (AMD EPYC).", "The learned potential PET-OMat, screening and relaxations of candidate slabs, 5 runs (at most 128 atoms): from 53 s (1 face) to 4.9 min (13 faces) on 16 vCPUs (AMD EPYC), summing to 10 min.", "r²SCAN single point, 12 runs (cell with vacuum): from 20 s (32 atoms, 36 k-points) to 5.2 min (80 atoms, 64 k-points) on 16 vCPUs (AMD EPYC), summing to 19 min.", "r²SCAN single point, 10 runs: from 18 s (8 atoms, 250 k-points) to 3.9 min (8 atoms, 2,496 k-points) on 4 vCPUs, summing to 9.8 min.", "r²SCAN relaxation in a fixed cell, 4 runs (cell with vacuum): from 11 s (24 atoms, 25 k-points, 5 steps) to 1.9 min (80 atoms, 10 k-points, 5 steps) on 16 vCPUs (AMD EPYC), summing to 3.2 min.", "r²SCAN single point with band energies, 2 runs (cell with vacuum): 51 s (32 atoms, 36 k-points, bands at 28 k-points) and 3.4 min (80 atoms, 18 k-points, bands at 18 k-points) on 16 vCPUs (AMD EPYC).", "r²SCAN single point with band energies (8 atoms, 147 k-points, bands at 1 k-point): 10 s on 4 vCPUs (AMD EPYC).", "HSE06 single point with band energies (8 atoms, 147 k-points, bands at 1 k-point): 34 s on 16 vCPUs (AMD EPYC).", "HSE06 single point, 2 runs (cell with vacuum): 6.0 min (24 atoms, 16 k-points) and 3.9 h (48 atoms, 8 k-points) on 16 vCPUs (AMD EPYC).", "Together these used 74 vCPU-hours.", "These runs were for 6 cuts of its faces together."]}}